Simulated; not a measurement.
{"property": "core-level binding energies and their shifts (XPS)", "surface": "hydroxylated wurtzite ZnO(0001), with 5.6 bridging OH per nm²", "species": "BCl3 (boron trichloride), after a reaction on the surface. It is split into BCl (bonded to the surface's O) and 2 × Cl (bonded to the surface's Zn). Within the adsorbate 2 B–Cl bonds opened. Within the slab 7 Zn–O and 1 O–H bonds opened and 1 O–H bond formed.", "structure_from": "r²SCAN+rVV10 in our DFT code relaxed it, after a search with a learned potential. That search was for the whole adsorbate and met this product on the way, so other products may lie lower, and the barrier to it wasn't calculated. In that functional it lies at -5.19 eV from the clean slab and the free adsorbate.", "series": ["Core levels of the products of the adsorption of chlorinating gases on hydroxylated wurtzite ZnO(0001), with 5.6 bridging OH per nm², changing the gas", "Core levels of the products of the adsorption of the compounds MCl3 on hydroxylated wurtzite ZnO(0001), with 5.6 bridging OH per nm², changing the central atom M", "Core levels of the products of the adsorption of BCl3 on hydroxylated (0001) faces of semiconductors, changing the compound", "Core levels of the products of the adsorption of BCl3 on hydroxylated crystalline oxides, changing the oxide"], "slab": "The slab was cut from the bulk crystal, with 4 bilayers, of which the lowest 2 are held. It has one OH for every two top Zn, at places that were sought with the learned potential PET-MAD and ranked in r²SCAN+rVV10. Its back has H on half of the O, which fills its bands. Here its cell has 12 H, 54 O, 48 Zn, B and 3 Cl in all, on 1.08 nm², which makes 0.92 of the added species per nm². The slab is undoped, so the field of the crystal's spontaneous polarisation isn't screened by carriers.", "definition": "A binding energy is the energy that takes one electron out of that atom's core shell, with the other electrons relaxed and the nuclei held, as in the main line of an X-ray photoelectron spectrum (XPS). It counts from the clean face's vacuum level, with the substrate's own lines held where they are on the clean face, as spectra are aligned in practice. A measured spectrum counts from the sample's Fermi level, and so lies several eV lower, so it's the distances between the lines here, the substrate's included, that compare with one. A shift is this line less the other, so that a positive one is a higher binding energy. Its initial-state part is the change in the depth of the shell's Kohn–Sham level without a hole, and its final-state part is the rest, which is negative where the hole is better screened. Satellites, multiplets and vibrations are left out.", "method": "Plane-wave PAW DFT in VASP 6.6.1, in r²SCAN, HSE06 and PBEsol, all on that one structure, with a cutoff of 450 eV, real-space projectors, Gaussian smearing of 0.05 eV, the Γ point, and the Coulomb kernel cut off across the vacuum. The PAW files are H, O, Zn, B and Cl_GW. Each energy is the difference of two self-consistent total energies, with and without the hole (ΔSCF). The hole is spherical and has no spin, and the rest of the core is frozen. The runs have no spin. The electron leaves the slab. Our own classical correction turns the thin slab, with a hole in every cell, into a thick solid with one hole. It treats the hole as a charge in a layered dielectric (after Komsa and Pasquarello, Phys. Rev. Lett. 110, 095505, 2013), whose permittivity is the slab's own answer to a field in r²SCAN. With a hole the bands' fillings are held, with few or no empty bands, so VASP's warnings of too few bands and of their order are expected. The energy is minimised until a step gains under 3 meV, or for at most 16 steps (twice, if those still gain over 30), in PBEsol from the ground state's orbitals, and then in each other functional from the last one's. That aims at the state which grows out of the ground state, though where the hole pulls an empty level down, electrons can drift into it. Charges are Bader's, from critic2, and count the hole's own. They're only a rough guide to a shift, since a hole makes its atom's basin swell, and the border between two atoms of one element moves easily. So a species' gain of Bader electrons overstates what the hole draws from the slab, most of all where its atom is bonded to the surface. A bond here is a distance within about 0.4 Å of the sum of two covalent radii.", "scale": "The calculation gives only differences, so each functional is made to match one measured line of each element, which no shift depends on: B 1s at 199.98 eV in BCl3 gas (as given by Beach, 1985); Cl 2p3/2 at 207.39 eV in HCl gas (as given by Beach, 1985); Zn 2p3/2 at 1021.8 eV from the Fermi level in zinc (as given by the X-Ray Data Booklet), with HSE06 made to match r²SCAN on ZnMe2 gas instead; O 1s at 539.9 eV in H2O gas (as given by Ozaki et al., 2016). ", "known_errors": "Our lab check was on OH, water and small molecules on oxides, half of them on TiO₂. r²SCAN missed 14 measured shifts between two lines of one element in one sample by 0.30 eV on average, or 11% of their mean size (HSE06 by 0.31 eV and PBEsol by 0.29 eV), and by 1.1 at most, and had the right sign in 14 of the 14 of 0.2 eV or more. It missed 4 distances between lines of unlike elements by 0.34 eV on average, or 0.16% (HSE06 by 0.26 eV and PBEsol by 0.53 eV), and by 0.5 at most. That met our own marks. It had no case like this one, with such a species on this sort of substrate, so these values' errors may be larger. The scale of Zn is set in a metallic crystal, and carries over to other materials less well. On such scales r²SCAN's binding energies of gases were off from measurements by -0.1 to +0.1 eV for Sn, -1.2 to -0.3 eV for Ti, -1.1 to -0.3 eV for Cr, +0.3 to +0.4 eV for Fe and +0.2 to +0.9 eV for Co (at most 0.3%), and no other element was tested. A distance between such a line and another element's has that error too, and shifts between like compounds should be surer. On the molecules by which we chose the PAW files, r²SCAN's shifts differed on average from those of all-electron PySCF, whose whole core relaxes, by 0.10 eV for B (3%; 5 molecules; 0.12 eV in the final-state part alone), 0.09 eV for Cl (3%; 7 molecules; 0.03 eV in the final-state part alone), 0.14 eV for Zn (6%; 3 molecules; 0.29 eV in the final-state part alone) and 0.03 eV for O (2%; 8 molecules; 0.05 eV in the final-state part alone). In tests on a few insulators and semiconductors, a line moved by 0.03 eV on average and 0.16 at most with the holes twice as far apart, at the same coverage (21 holes, in PBEsol); by 0.03 eV on average and 0.10 at most with a thicker slab (9 holes, in PBEsol); by 0.01 eV on average and 0.08 at most with a finer k-mesh (15 holes, in PBEsol); by 0.03 eV on average and 0.13 at most with a cutoff of 600 eV and exact projectors (9 holes, in r²SCAN). Between our thin slabs of one compound, the distance of the substrate's own lines from each other varies by up to about 0.4 eV (0.7 in SrTiO₃). No shift of a surface species from a free molecule was checked against measurements, and such a one also has the error of the face's vacuum level. The lines are for this coverage, and include the field of the species in the other cells. In three PBEsol tests outside metals, a quarter of the coverage moved a line by 0.14 to 0.37 eV, or 14 to 27% of the species' change to the vacuum level. A line also depends on its structure: bonds 0.02 Å shorter moved one molecule's Hf 4f by 0.22 eV.", "not_calculated": "The lines of 3 further sorts of atom in or beside the species.", "substrate": {"about": "Its own lines are of a hole on one atom near the clean slab's middle, which is only 5 Å under its outermost atoms, moved by their initial-state shifts to the mean of that element's atoms there.", "doubt": "This polar slab has a field of its own, which tilted the inner levels by about 0.14 eV a bilayer in a PBEsol test of one ending. That lowers the top's lines against the substrate's own by roughly 0.2 eV, which isn't taken out, and can be most of a shift.", "binding_energy_eV": {"Zn 2p3/2": {"r²SCAN": 1024.07, "HSE06": 1024.06, "PBEsol": 1024.09}, "O 1s": {"r²SCAN": 533.28, "HSE06": 533.11, "PBEsol": 533.52}}, "standard_deviation_of_those_atoms'_levels_in_r²SCAN_eV": {"Zn": 0.13, "O": 0.07}, "electronic_permittivity_in_the_slab's_middle_in_r²SCAN": 4.5, "change_of_the_vacuum_level_from_the_clean_face's_in_r²SCAN_eV": 1.97}, "lines": [{"line": "B 1s", "atom": "B1", "which_is": "B in BCl, bonded to Cl, and to 2 O of the surface", "atoms_like_it_with_itself": 1, "bond_lengths_ang": {"Cl": [1.79], "surface O": [1.3, 1.42]}, "height_over_the_clean_face's_outermost_heavy_atom_ang": 1.3, "binding_energy_eV": {"r²SCAN": 195.81, "HSE06": 195.71, "PBEsol": 195.81}, "shifts": [{"from": "free BCl3's B bonded to 3 Cl", "eV": {"r²SCAN": -4.17, "HSE06": -4.27, "PBEsol": -4.17}, "initial-state_part_in_r²SCAN_eV": -3.51, "final-state_part_in_r²SCAN_eV": -0.66}], "in_r²SCAN": {"bader_charge_without_and_with_the_hole_e": [2.27, 1.65], "species'_gain_of_bader_electrons_with_the_hole": 0.9, "correction_for_the_hole's_images_already_included_eV": 3.29}}, {"line": "Cl 2p3/2", "atom": "Cl2", "which_is": "Cl, bonded to 2 Zn of the surface", "atoms_like_it_with_itself": 2, "bond_lengths_ang": {"surface Zn": [2.36, 2.61]}, "height_over_the_clean_face's_outermost_heavy_atom_ang": 0.6, "binding_energy_eV": {"r²SCAN": 201.47, "HSE06": 201.38, "PBEsol": 201.53}, "shifts": [{"from": "free BCl3's Cl bonded to B", "eV": {"r²SCAN": -5.41, "HSE06": -5.51, "PBEsol": -5.33}, "initial-state_part_in_r²SCAN_eV": -3.38, "final-state_part_in_r²SCAN_eV": -2.03}], "in_r²SCAN": {"bader_charge_without_and_with_the_hole_e": [-0.67, 0.02], "species'_gain_of_bader_electrons_with_the_hole": 0.27, "range_of_the_like_atoms'_initial-state_shifts_from_this_one_eV": [0.0, 0.14], "correction_for_the_hole's_images_already_included_eV": 3.04}}, {"line": "Cl 2p3/2", "atom": "Cl3", "which_is": "Cl in BCl, bonded to B", "atoms_like_it_with_itself": 1, "bond_lengths_ang": {"B": [1.79]}, "height_over_the_clean_face's_outermost_heavy_atom_ang": 3.0, "binding_energy_eV": {"r²SCAN": 203.05, "HSE06": 203.03, "PBEsol": 203.07}, "shifts": [{"from": "free BCl3's Cl bonded to B", "eV": {"r²SCAN": -3.83, "HSE06": -3.86, "PBEsol": -3.79}, "initial-state_part_in_r²SCAN_eV": -2.81, "final-state_part_in_r²SCAN_eV": -1.02}], "in_r²SCAN": {"bader_charge_without_and_with_the_hole_e": [-0.74, 0.06], "species'_gain_of_bader_electrons_with_the_hole": 0.25, "correction_for_the_hole's_images_already_included_eV": 3.51}}, {"line": "Zn 2p3/2", "atom": "Zn4", "which_is": "surface Zn bonded to 3 O, and to Cl of the species", "atoms_like_it_with_itself": 3, "bond_lengths_ang": {"O": [1.95, 1.95, 1.97], "species Cl": [2.37]}, "height_over_the_clean_face's_outermost_heavy_atom_ang": -1.4, "binding_energy_eV": {"r²SCAN": 1024.52, "HSE06": 1024.54, "PBEsol": 1024.49}, "shifts": [{"from": "the substrate's own line", "eV": {"r²SCAN": 0.45, "HSE06": 0.48, "PBEsol": 0.4}, "initial-state_part_in_r²SCAN_eV": 0.36, "final-state_part_in_r²SCAN_eV": 0.09}], "in_r²SCAN": {"bader_charge_without_and_with_the_hole_e": [1.25, 1.82], "range_of_the_like_atoms'_initial-state_shifts_from_this_one_eV": [-0.06, 0.09], "correction_for_the_hole's_images_already_included_eV": 2.88}}, {"line": "O 1s", "atom": "O5", "which_is": "surface O bonded to H and Zn, and to B of the species", "atoms_like_it_with_itself": 1, "bond_lengths_ang": {"H": [0.96], "Zn": [2.12], "species B": [1.42]}, "height_over_the_clean_face's_outermost_heavy_atom_ang": 0.7, "binding_energy_eV": {"r²SCAN": 536.91, "HSE06": 536.87, "PBEsol": 536.87}, "shifts": [{"from": "the substrate's own line", "eV": {"r²SCAN": 3.64, "HSE06": 3.76, "PBEsol": 3.35}, "initial-state_part_in_r²SCAN_eV": 1.88, "final-state_part_in_r²SCAN_eV": 1.76}], "in_r²SCAN": {"bader_charge_without_and_with_the_hole_e": [-1.46, -0.89], "correction_for_the_hole's_images_already_included_eV": 3.18}}, {"line": "O 1s", "atom": "O6", "which_is": "surface O bonded to 2 H and Zn", "atoms_like_it_with_itself": 1, "bond_lengths_ang": {"H": [0.98, 0.99], "Zn": [2.05]}, "hydrogen_bonds": ["donated to O, 1.74 Å from the H", "donated to O, 1.84 Å from the H"], "height_over_the_clean_face's_outermost_heavy_atom_ang": 0.6, "binding_energy_eV": {"r²SCAN": 536.14, "HSE06": 536.11, "PBEsol": 536.08}, "shifts": [{"from": "the substrate's own line", "eV": {"r²SCAN": 2.87, "HSE06": 2.99, "PBEsol": 2.55}, "initial-state_part_in_r²SCAN_eV": 1.02, "final-state_part_in_r²SCAN_eV": 1.85}], "in_r²SCAN": {"bader_charge_without_and_with_the_hole_e": [-1.35, -0.89], "correction_for_the_hole's_images_already_included_eV": 3.06}}, {"line": "Zn 2p3/2", "atom": "Zn7", "which_is": "surface Zn bonded to 4 O, and to Cl of the species", "atoms_like_it_with_itself": 1, "bond_lengths_ang": {"O": [1.99, 2.01, 2.03, 2.1], "species Cl": [2.61]}, "height_over_the_clean_face's_outermost_heavy_atom_ang": -1.2, "binding_energy_eV": {"r²SCAN": 1024.28, "HSE06": 1024.29, "PBEsol": 1024.24}, "shifts": [{"from": "the substrate's own line", "eV": {"r²SCAN": 0.21, "HSE06": 0.23, "PBEsol": 0.15}, "initial-state_part_in_r²SCAN_eV": -0.06, "final-state_part_in_r²SCAN_eV": 0.27}], "in_r²SCAN": {"bader_charge_without_and_with_the_hole_e": [1.3, 1.87], "correction_for_the_hole's_images_already_included_eV": 2.89}}], "agreement_of_the_functionals": {"shifts_whose_sign_they_agree_on": 7, "shifts_whose_sign_they_disagree_on": 0, "their_mean_span": "0.19 eV, or 7% of the shifts' mean size"}, "clean_face's_top_atoms'_binding_energies_in_r²SCAN_eV": ["O bonded to H and 3 Zn, 0.0 Å deep: 534.63", "Zn bonded to 5 O, 1.1 Å deep: 1024.53", "Zn bonded to 4 O, 1.4 Å deep: 1024.38", "O bonded to 4 Zn, 1.7 Å deep: 533.29", "O bonded to 4 Zn, 2.1 Å deep: 533.06"], "structure": {"about": "In Å, with z along the outward normal. The atoms with lines are numbered, and the rest of the species and the slab's nearest atoms follow.", "cell_ang": [[11.174, 0.0, 0.0], [-5.587, 9.677, 0.0], [0.0, 0.0, 24.0]], "atoms": ["B1 0.00 0.00 0.00", "Cl2 2.91 2.00 -0.66", "Cl3 0.22 0.17 1.77", "Zn4 4.16 6.91 -2.62", "O5 0.89 -0.94 -0.59", "O6 9.48 3.32 -0.69", "Zn7 4.24 0.63 -2.44", "Cl 3.67 5.61 -0.70", "H 1.49 -1.30 0.08", "H 9.71 2.40 -0.45", "H 8.50 3.45 -0.58", "O -0.90 0.66 -0.68", "O 2.31 7.15 -3.19", "O 5.12 8.51 -3.18", "O 5.19 5.37 -3.27", "O 5.02 2.30 -3.19", "O 4.99 -1.03 -3.27", "O 2.37 0.44 -3.17", "Zn 9.82 3.64 -2.69", "O 5.97 0.54 -1.26", "Zn 1.40 -1.15 -2.64", "Zn 1.53 2.14 -2.57", "Zn 4.11 3.88 -2.50", "O 6.85 3.80 -1.03", "H 5.89 0.57 -0.30", "Zn 1.34 5.56 -2.51", "Zn -1.37 0.49 -2.57", "O 7.99 3.60 -3.30", "Zn 6.86 2.14 -2.37", "Zn 6.81 -1.00 -2.41", "H 6.19 3.91 -0.33", "Zn 2.33 7.03 -5.13"]}, "run_times": ["the ground state of a slab in VASP, in PBEsol and then r²SCAN and then HSE06, with its answer to a field (118 atoms): 1,788 s on 16 vCPUs (Intel Xeon).", "a core hole of a slab in VASP, in PBEsol and then r²SCAN and then HSE06, 7 runs (118 atoms): 1,072 to 1,767 s each on 16 vCPUs (AMD EPYC, Intel Xeon)."]}